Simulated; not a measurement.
{"formula": "BaCu4Si2", "space_group": "I4/mcm", "property": "electric field gradients and quadrupole couplings", "method": {"name": "r²SCAN", "program": "dft", "known_error": "In our tests on 74 crystals, 83 quadrupole couplings of various elements lay typically 10% from the measured ones, and within 25% four times in five, though small ones can be far off."}, "notes": ["The gradients are for atoms at rest. Vzz is the tensor's principal value of largest size. A coupling is the size of eQVzz/h, for the isotope's tabulated quadrupole moment Q (Stone, IAEA, INDC(NDS)-0833, 2021)."], "caution": "Some of these results are doubtful; see the notes after them.", "values": {"sites": {"Ba": {"Vzz_1e21_V_per_m2": 24.8, "asymmetry": 0.0, "isotope": "137Ba", "quadrupole_coupling_size_MHz": 141, "highest_NQR_line_MHz": 70.6}, "Cu": {"Vzz_1e21_V_per_m2": -2.44, "asymmetry": 0.0, "Vzz_axis": "along c (along its bonds to Cu and Si)", "isotope": "63Cu", "quadrupole_coupling_size_MHz": 13.0, "highest_NQR_line_MHz": 6.5}, "Si": {"Vzz_1e21_V_per_m2": 3.29, "asymmetry": 0.86}}}, "structure": {"cell": {"a": 7.958, "c": 7.145}, "sites": [["Ba", "4a", 0, 0, 0.25], ["Cu", "16l", 0.142, 0.642, 0.1646], ["Si", "8h", 0.352, 0.852, 0]], "relaxed_in": "r²SCAN", "starting_structure": "a calculated one from the Alexandria database"}, "ground_state": {"method": "r²SCAN", "program": "dft", "energy_above_hull_meV_per_atom": 77, "magnetic_order": "none"}, "notes_on_the_results": {"notes": ["Among the atoms of Cu, Vzz lies along 4 different directions.", "By Löwdin's projections, Cu's d orbitals hold 9.72 electrons, and dxy + dx²−y² − (dxz + dyz)/2 − dz² is +0.04, with z along the axis of Vzz. These counts move charge from anions to cations, so they compare only between sites with like neighbours, and to about 0.03 electron. A positive imbalance makes Vzz more positive, but uneven p orbitals, which aren't counted, often outweigh it.", "At Ba and Si, a coarser mesh of k-points may change the gradient by up to a quarter, or by 0.04 × 10²¹ V/m² where it is small.", "Where the asymmetry is near 1, Vzz's sign and axis say little."]}, "run_times": {"this_property": ["r²SCAN single point with electric field gradients (14 atoms, 768 k-points): 13 s on 16 vCPUs (Intel Xeon).", "r²SCAN single point with electric field gradients (14 atoms, 8×8×8 k-mesh): 1.8 min on 4 vCPUs (Intel Xeon).", "r²SCAN single point (14 atoms, 8×8×8 k-mesh): 3.6 min on 4 vCPUs (Intel Xeon).", "Together these used 25 vCPU-minutes."]}}